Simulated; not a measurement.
{"formula": "LiAsF6", "space_group": "R-3", "property": "phonon spectrum", "method": {"name": "harmonic phonons by finite displacements in r²SCAN", "program": "The DFT code for the forces and phonopy 4.13 for the interpolation, with our own scripts for the force constants and sums", "known_error": "In our tests of r²SCAN on insulators without moments, the highest optical frequency at Γ, without any longitudinal shift, was typically 1.3% from the measured one (91 crystals) and the entropy at 298 K 1.2% (62), with nine in ten within about 6 and 4%, but one soft polar mode was 30% too low."}, "notes": ["The force constants are from frozen waves at 8 distinct wavevectors, on a superlattice that is at least 14 Å across.", "The LO–TO splitting is from Born charges and ε∞ found by perturbation theory with r²SCAN.", "The optical frequencies at Γ are without the shift of the longitudinal modes.", "The sums over the modes are given whether or not the crystal survives to each temperature, and leave out anharmonicity and thermal expansion.", "An instability between the calculated wavevectors could be missed, as could a weak one to a uniform strain.", "The Debye temperature is that of a Debye spectrum with the same mean frequency, and can lie far from the usual one, which rests on the sound waves.", "The dispersion's lines are in the reciprocal axes of the conventional cell, and run from Γ up to the wave that doubles the primitive cell. A point with * is interpolated, which is least sure for the lowest branches, and can make a real mode imaginary. At ζ = 0 the longitudinal modes have their shift for that direction.", "Wavevectors q are in the reciprocal axes of the conventional cell.", "The remaining notes are on the crystal's structure and ground state.", "The gap of a halide in r²SCAN is typically 25 to 35% too narrow, by our tests."], "values": {"has_imaginary_modes": false, "highest_frequency_cm-1": 753, "optical_frequencies_at_gamma_cm-1": [106, 106, 133, 234, 234, 245, 275, 275, 277, 368, 368, 368, 393, 394, 394, 558, 558, 676, 676, 680, 685], "highest_longitudinal_frequency_at_gamma_cm-1": 753, "frequencies_at_zone_boundary_cm-1": {"q = (0, 1/2, 1)": [71, 75, 100, 108, 112, 118, 230, 240, 247, 264, 270, 285, 348, 359, 371, 405, 412, 437, 557, 604, 680, 686, 687, 711], "q = (0, 0, 3/2)": [72, 72, 102, 102, 114, 121, 248, 248, 261, 280, 280, 341, 367, 367, 378, 378, 400, 401, 569, 569, 670, 670, 685, 751], "q = (1/2, 0, 1/2)": [73, 84, 93, 104, 107, 112, 238, 252, 257, 281, 282, 344, 356, 367, 373, 382, 392, 410, 569, 578, 670, 674, 685, 740]}, "dispersion_cm-1": {"(ζ, 0, 0)": {"ζ = 0": [0, 0, 0, 106, 106, 133, 234, 237, 245, 275, 277, 347, 368, 368, 368, 393, 394, 435, 558, 558, 676, 680, 685, 749], "ζ = 3/8*": [62, 71, 84, 103, 107, 120, 240, 245, 252, 277, 277, 332, 359, 361, 374, 385, 397, 423, 568, 573, 676, 677, 685, 737], "ζ = 3/4": [66, 75, 96, 104, 108, 121, 239, 249, 252, 271, 283, 329, 358, 366, 370, 382, 406, 415, 569, 572, 672, 683, 690, 733], "ζ = 9/8*": [56, 66, 95, 104, 106, 124, 242, 246, 255, 276, 281, 334, 361, 366, 369, 390, 401, 414, 563, 572, 675, 676, 685, 745], "ζ = 3/2": [71, 75, 100, 108, 112, 118, 230, 240, 247, 264, 270, 285, 348, 359, 371, 405, 412, 437, 557, 604, 680, 686, 687, 711]}, "(ζ, ζ, 0)": {"ζ = 0": [0, 0, 0, 106, 106, 133, 234, 237, 245, 275, 277, 347, 368, 368, 368, 393, 394, 435, 558, 558, 676, 680, 685, 749], "ζ = 1/6*": [50, 59, 71, 103, 107, 126, 238, 244, 248, 276, 277, 337, 363, 365, 371, 385, 393, 428, 565, 568, 674, 681, 686, 741], "ζ = 1/4": [69, 80, 91, 103, 107, 117, 238, 247, 248, 275, 283, 329, 357, 365, 370, 377, 404, 424, 571, 574, 672, 683, 690, 730], "ζ = 1/3*": [82, 87, 99, 104, 106, 111, 235, 244, 251, 270, 284, 308, 353, 361, 368, 386, 416, 424, 567, 585, 676, 682, 698, 715], "ζ = 1/2": [71, 75, 100, 108, 112, 118, 230, 240, 247, 264, 270, 285, 348, 359, 371, 405, 412, 437, 557, 604, 680, 686, 687, 711]}, "(0, 0, ζ)": {"ζ = 0": [0, 0, 0, 106, 106, 133, 234, 234, 255, 275, 275, 368, 368, 368, 385, 394, 394, 404, 558, 558, 676, 676, 685, 753], "ζ = 3/8*": [22, 22, 43, 106, 106, 131, 236, 236, 256, 276, 276, 362, 367, 367, 390, 392, 392, 404, 560, 560, 675, 675, 685, 753], "ζ = 3/4*": [44, 44, 79, 105, 105, 127, 240, 240, 258, 279, 279, 352, 366, 366, 388, 388, 396, 403, 563, 563, 674, 674, 685, 752], "ζ = 9/8*": [64, 64, 103, 103, 104, 124, 245, 245, 260, 280, 280, 344, 366, 366, 381, 381, 399, 401, 567, 567, 672, 672, 685, 752], "ζ = 3/2": [72, 72, 102, 102, 114, 121, 248, 248, 261, 280, 280, 341, 367, 367, 378, 378, 400, 401, 569, 569, 670, 670, 685, 751]}}, "density_of_states": {"bin_width_cm-1": 40, "percent_of_modes": [1, 6, 17, 2, 0, 4, 15, 4, 5, 14, 8, 0, 0, 1, 8, 0, 4, 10, 3]}, "mean_frequency_cm-1": 350, "mean_frequency_by_element_cm-1": {"Li": 305, "As": 354, "F": 356}, "debye_temperature_of_the_mean_frequency_K": 671, "widest_gap_cm-1": 120, "branch_groups": [{"branches": 6, "range_cm-1": [0, 133], "kinetic_energy_percent": {"F": 78, "As": 20}}, {"branches": 12, "range_cm-1": [230, 437], "kinetic_energy_percent": {"F": 69, "Li": 24}}, {"branches": 2, "range_cm-1": [557, 604], "kinetic_energy_percent": {"F": 99}}, {"branches": 4, "range_cm-1": [670, 753], "kinetic_energy_percent": {"F": 77, "As": 22}}], "zero_point_energy_meV_per_atom": 65.0, "vibrational_free_energy_meV_per_atom": {"50 K": 65, "100 K": 63, "200 K": 52, "298 K": 34, "600 K": -57, "1000 K": -233}, "vibrational_entropy_J_per_K_mol_atoms": {"50 K": 1.9, "100 K": 5.9, "200 K": 14.0, "298 K": 21.0, "600 K": 36.0, "1000 K": 48.1}, "isochoric_heat_capacity_J_per_K_mol_atoms": {"50 K": 3.7, "100 K": 8.3, "200 K": 15.3, "298 K": 19.2, "600 K": 23.1, "1000 K": 24.3}, "isochoric_specific_heat_at_298_K_J_per_g_K": 0.783, "mean_on_site_force_constant_N_per_m": {"Li": 40, "As": 848, "F": 192}, "rms_displacement_along_one_axis_at_298_K_Å": {"Li": 0.141, "As": 0.096, "F": 0.13}, "rms_displacement_along_one_axis_at_0_K_Å": {"Li": 0.094, "As": 0.039, "F": 0.065}, "rms_displacement_by_axis_at_298_K_Å": {"Li": {"c": 0.139, "perpendicular to c": 0.141}, "As": {"c": 0.092, "perpendicular to c": 0.099}, "F": {"c": 0.128, "perpendicular to c": 0.131}}}, "measured": ["The measured heat capacity is 20.31 J/(K·mol of atoms), at 298 K, by adiabatic calorimetry (Gavrichev et al., Inorganic Materials, 2003).", "The measured standard entropy is 21.68 J/(K·mol of atoms), at 298 K, by adiabatic calorimetry (Gavrichev et al., Inorganic Materials, 2003).", "A measured heat capacity is at constant pressure, and so tends to lie above one at constant volume. It also includes any share of the spins and of the conduction electrons.", "A measured entropy includes any share of the spins and of the conduction electrons, and what expansion adds, which a value at a fixed volume leaves out.", "Measured: heat capacity 162.5 J/(mol K) (298.15 K, adiabatic calorimetry).", "Measured: highest zone-centre phonon 712 cm⁻¹ (powder, infrared absorption).", "Measured: standard entropy 173.4 J/(mol K) (298.15 K, adiabatic calorimetry)."], "structure": {"cell": {"a": 4.943, "c": 13.069}, "sites": [["Li", "3a", 0, 0, 0], ["As", "3b", 0, 0, 0.5], ["F", "18f", 0.0289, 0.4009, 0.2435]], "relaxed_in": "r²SCAN", "starting_structure": "a calculated one from the Materials Project"}, "ground_state": {"method": "r²SCAN", "program": "dft", "energy_above_hull_meV_per_atom": 0, "magnetic_order": "none"}, "notes_on_the_results": {"notes": ["The zone's boundary is listed only where a wave doubles the cell. The softest mode there has 56% of its kinetic energy on F and 41% on As, and moves the atoms mostly perpendicular to c."]}, "run_times": {"this_property": ["r²SCAN single point, 43 runs: from 8 s (8 atoms, 128 k-points) to 18 s (16 atoms, 64 k-points) on 4 vCPUs (AMD EPYC), summing to 10 min.", "r²SCAN single point, 48 runs (32 atoms, 32 k-points): 9 to 15 s each on 16 vCPUs (AMD EPYC), summing to 9.6 min.", "r²SCAN DFPT permittivity and Born charges with their ground state (8 atoms, 100 k-points, further k-points of its own for the field's response): 10 s on 4 vCPUs (AMD EPYC).", "phonopy, phonon spectrum and thermal properties from given force constants (8 atoms): 5 s on 4 vCPUs (AMD EPYC).", "phonopy, phonon density of states from given force constants (8 atoms): 3 s on 4 vCPUs (AMD EPYC).", "phonopy, phonon dispersion from given force constants (8 atoms): 2 s on 4 vCPUs (AMD EPYC).", "Together these used 3.3 vCPU-hours."]}}